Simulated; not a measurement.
{"series": "Knocking atoms off Si(100)-(2×1), with one H on each dimer atom, then modified (added HCl: 2 in the cell, or 1.7 per nm²), along the normal", "what_changes": "the kicked atoms", "about": "These values are gathered from the members' own records, and the series may have further members that aren't given here. A pair of members is compared in the methods that have both. The methods disagree on it if two put it in opposite orders, each by more than any stated margin, and it's otherwise too close to tell if one is within that margin. Signs are counted likewise. A percentage is null where the mean size is within the margin. Agreement between methods doesn't show that they're right.", "quantities": [{"quantity": "the least kick that takes it off, in eV", "methods_and_checks": ["Molecular dynamics in r²SCAN in VASP, on few k-points, with each threshold found to within 3%. Where surfaces are compared, each has one site, chosen for its few bonds to the host, and beside a foreign atom if any is. It needn't be the easiest site. A group's atoms all get the same velocity, and the threshold for a recoil of just one of them could be quite different. A sample was searched again in other functionals. Three thresholds in r²SCAN were checked against electron-beam damage. A threshold's largest part is the energy to free an atom, which was checked by 24 elements' cohesive energies, without zero-point or spin–orbit terms. In r²SCAN those are a mean of 0.36 eV (6%) off, and the differences between elements 0.51 eV (25%), of which 94% have the right sign. The three thresholds meet the marks that were set beforehand, but those differences miss theirs, of 20%, so a comparison between elemental solids is rough."], "members": [{"member": "Cl from atom 76, with 1 bond to Si", "r²SCAN": 4.83}, {"member": "H from atom 77, with 1 bond to Si", "r²SCAN": 3.6}, {"member": "SiH₂ from atom 66, with 2 bonds to Si", "r²SCAN": 6.29}]}, {"quantity": "the frozen removal energy, in eV", "methods_and_checks": ["In VASP, on few k-points. The energy to take the kicked atoms far away with every atom frozen, theirs and the slab's, as single points on the r²SCAN structure. The slab and the free atoms are each neutral, and each the lowest that a few starting spins led to. The other methods start from r²SCAN's electronic states, and only rVV10 has long-range dispersion. Nothing relaxes, so it's more than a desorption energy. It can't be measured."], "members": [{"member": "Cl from atom 76, with 1 bond to Si", "r²SCAN": 4.1, "r²SCAN+rVV10": 4.21, "PBEsol": 4.37, "RPBE": 3.82, "HSE06": 4.1}, {"member": "H from atom 77, with 1 bond to Si", "r²SCAN": 3.5, "r²SCAN+rVV10": 3.52, "PBEsol": 3.5, "RPBE": 3.34, "HSE06": 3.49}, {"member": "SiH₂ from atom 66, with 2 bonds to Si", "r²SCAN": 5.12, "r²SCAN+rVV10": 5.32, "PBEsol": 5.08, "RPBE": 4.39, "HSE06": 5.08}], "agreement": {"margin": 0.1, "all methods": {"on_each_member's_sign": {"agree": 3, "disagree": 0}, "on_each_pair's_order": {"agree": 3, "disagree": 0}}, "r²SCAN+rVV10 against r²SCAN": {"on_each_member's_sign": {"agree": 3, "disagree": 0}, "on_each_pair's_order": {"agree": 3, "disagree": 0}, "mean_difference": 0.11, "mean_absolute_difference_as_percent_of_the_mean_size": 2.6, "mean_absolute_difference_in_changes_between_members_as_percent_of_their_mean_size": 11.1}, "PBEsol against r²SCAN": {"on_each_member's_sign": {"agree": 3, "disagree": 0}, "on_each_pair's_order": {"agree": 3, "disagree": 0}, "mean_difference": 0.0767, "mean_absolute_difference_as_percent_of_the_mean_size": 2.4, "mean_absolute_difference_in_changes_between_members_as_percent_of_their_mean_size": 19.1}, "RPBE against r²SCAN": {"on_each_member's_sign": {"agree": 3, "disagree": 0}, "on_each_pair's_order": {"agree": 3, "disagree": 0}, "mean_difference": -0.39, "mean_absolute_difference_as_percent_of_the_mean_size": 9.2, "mean_absolute_difference_in_changes_between_members_as_percent_of_their_mean_size": 35.2}, "HSE06 against r²SCAN": {"on_each_member's_sign": {"agree": 3, "disagree": 0}, "on_each_pair's_order": {"agree": 3, "disagree": 0}, "mean_difference": -0.0167, "mean_absolute_difference_as_percent_of_the_mean_size": 0.4, "mean_absolute_difference_in_changes_between_members_as_percent_of_their_mean_size": 2.5}}}]}